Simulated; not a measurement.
{"formula": "BaGeB2S6", "space_group": "P1", "property": "Seebeck coefficient against doping and temperature", "of": {"carriers": "holes"}, "method": {"name": "Boltzmann equation at a constant relaxation time, on HSE06's bands with spin–orbit coupling, as our own script fitted them to its levels and r²SCAN's", "program": "The DFT code and BoltzTraP2 26.3.1", "known_error": "In our only tests with gaps over 1 eV in r²SCAN, on three oxides and TiCoSb, whose gaps reach 2.2 eV, it fell short of all 14 measured coefficients, typically by a third."}, "notes": ["BoltzTraP2 interpolated the bands from 588 k-points that symmetry leaves distinct, and misses further points near the edges by about 1 meV.", "Each mass is that of one parabolic band with as many holes and the same conductivity or Seebeck coefficient.", "The values without an axis are for grains of all orientations side by side. In so low a symmetry the axes are the conductivity's principal ones, which are found anew at each doping and temperature.", "While one sign of carrier conducts, the coefficient depends on how the relaxation time changes with energy, and not on its length. The second set of values has scattering in proportion to the density of states, which in doped crystals missed measurements by more, nearly always falling short, and sometimes had the wrong sign.", "Doping only moves the Fermi level in the static crystal's bands, which is crude at 10²¹ per cm³. Phonon drag and polarons are left out, and whether the crystal can be so doped or so heated isn't calculated.", "The remaining notes are on the crystal's structure and ground state.", "The gap in r²SCAN is typically 20 to 30% too narrow, by our tests."], "caution": "Some of these results are doubtful; see the notes after them.", "values": {"net_doping_per_cm3": [1e+18, 1e+19, 1e+20, 1e+21], "seebeck_coefficient_microvolt_per_K": {"300 K": [706, 508, 311, 126], "600 K": [766, 567, 369, 170], "900 K": [793, 594, 396, 196]}, "seebeck_coefficient_with_scattering_by_density_of_states_microvolt_per_K": {"300 K": [640, 442, 251, 91], "600 K": [733, 535, 337, 148], "900 K": [775, 576, 378, 183]}, "seebeck_coefficient_by_axis_microvolt_per_K": {"best conducting": {"300 K": [704, 506, 309, 122], "600 K": [760, 562, 364, 164], "900 K": [785, 586, 388, 186]}, "second": {"300 K": [710, 512, 316, 136], "600 K": [777, 579, 380, 183], "900 K": [807, 609, 410, 212]}, "third": {"300 K": [711, 512, 316, 130], "600 K": [774, 575, 377, 180], "900 K": [811, 612, 414, 217]}}, "conductivity_over_relaxation_time_1e18_per_ohm_m_s": {"300 K": [0.015, 0.15, 1.5, 13], "600 K": [0.011, 0.11, 1.0, 9.3], "900 K": [0.0079, 0.079, 0.78, 7.1]}, "conductivity_over_relaxation_time_by_axis_1e18_per_ohm_m_s": {"best conducting": {"300 K": [0.032, 0.32, 3.1, 26], "600 K": [0.021, 0.21, 2.1, 19], "900 K": [0.016, 0.16, 1.5, 14]}, "second": {"300 K": [0.0094, 0.094, 0.92, 7.9], "600 K": [0.007, 0.07, 0.69, 6.3], "900 K": [0.0056, 0.056, 0.55, 5.1]}, "third": {"300 K": [0.0045, 0.045, 0.44, 3.9], "600 K": [0.0033, 0.033, 0.33, 3.0], "900 K": [0.0026, 0.026, 0.26, 2.4]}}, "fermi_level_below_the_valence_band_top_eV": {"300 K": [-0.15, -0.09, -0.03, 0.05], "600 K": [-0.36, -0.24, -0.12, 0.01], "900 K": [-0.59, -0.41, -0.23, -0.04]}, "conductivity_mass_in_electron_masses": {"300 K": [1.9, 1.9, 1.9, 2.2], "600 K": [2.7, 2.7, 2.7, 3.0], "900 K": [3.6, 3.6, 3.6, 4.0]}, "seebeck_mass_in_electron_masses": {"300 K": [5.2, 5.2, 5.2, 4.8], "600 K": [4.1, 4.1, 4.1, 3.7], "900 K": [3.4, 3.4, 3.4, 3.1]}, "highest_power_factor_over_relaxation_time_1e10_W_per_m_K2_s": {"300 K": 22, "600 K": 27, "900 K": 27}, "doping_at_that_power_factor_per_cm3": {"300 K": 5e+20, "600 K": 8e+20, "900 K": 1e+21}, "seebeck_coefficient_at_that_power_factor_microvolt_per_K": {"300 K": 173, "600 K": 190, "900 K": 196}, "gap_of_these_bands_eV": 3.56}, "structure": {"cell": {"a": 5.808, "b": 5.972, "c": 6.098, "alpha": 103.01, "beta": 98.23, "gamma": 100.74}, "sites": [["Ba", "1a", 0, 0, 0], ["Ge", "1a", 0.5357, 0.7843, 0.3986], ["B", "1a", 0.3787, 0.5214, 0.799], ["B", "1a", 0.8047, 0.3826, 0.5618], ["S", "1a", 0.108, 0.2837, 0.5994], ["S", "1a", 0.2628, 0.562, 0.0903], ["S", "1a", 0.4233, 0.8278, 0.7372], ["S", "1a", 0.6011, 0.1292, 0.3068], ["S", "1a", 0.6758, 0.4229, 0.8352], ["S", "1a", 0.8702, 0.6635, 0.451]], "relaxed_in": "r²SCAN", "starting_structure": "a guess, made by putting other elements into another crystal's structure, and relaxing or resizing it with learned potentials"}, "ground_state": {"method": "r²SCAN", "program": "dft", "energy_above_hull_meV_per_atom": 0, "magnetic_order": "none"}, "notes_on_the_results": {"notes": ["The bands are r²SCAN's, corrected by a fit to HSE06's own levels at 57 k-points. Near the edges the fit misses a point that is left out of it by about 3 meV, on average.", "The bands have a gap of 3.56 eV, against a gap of 2.89 eV in r²SCAN with spin–orbit coupling.", "Within 0.3 eV of their top, the valence bands have maxima at Γ (one valley), at a point near k = (0.28, 0.21, 0.28) (2 valleys, 0.01 eV lower), at Γ (one valley, 0.22 eV lower), at a point near k = (0.24, −0.04, 0.38) (2 valleys, in one spin–orbit branch, 0.25 eV lower) and further off at other points. Here k is in the reciprocal axes of the conventional cell. Valleys with a barrier of under 15 meV between them count as one. Where the coupling parts the spins, a valley that is named for a point may lie beside it.", "The highest power factor is sought among the dopings of 10¹⁷ to 10²¹ per cm³ that give the coefficient the carriers' own sign, and leave the Fermi level within 0.5 eV of the gap. At 900 K it is still rising at one of those limits."]}, "run_times": {"this_property": ["r²SCAN+SOC single point with band energies, 7 runs (10 atoms, 48 k-points): from 13 s (bands at 19 k-points) to 43 s (bands at 156 k-points) on 16 vCPUs (AMD EPYC), summing to 3.4 min.", "Gaussian-process model of a hybrid's correction to the bands, 3 runs: 6 to 9 s each on 4 vCPUs (Intel Xeon), summing to 21 s.", "HSE06+SOC single point with band energies, 2 runs (10 atoms, 36 k-points, light settings): 2.3 min (bands at 21 k-points) and 2.4 min (bands at 17 k-points) on 16 vCPUs (AMD EPYC).", "BoltzTraP2, band interpolation and Boltzmann transport (10 atoms, 16 bands, 588 irreducible k-points): 13 s on 4 vCPUs (Intel Xeon).", "BoltzTraP2, band interpolation and search for valleys (10 atoms, 16 bands, 588 irreducible k-points): 7 s on 4 vCPUs (Intel Xeon).", "Together these used 2.2 vCPU-hours."]}}